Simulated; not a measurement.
{"material": "NbRh₃ on 3C-SiC(110)", "family": "contacts to silicon carbide", "design": {"semiconductor": "3C-SiC", "face": "(110)", "contact": "NbRh3"}, "name": "NbRh₃ on 3C-SiC(110)", "semiconductor": "3C-SiC", "semiconductor_face": "(110)", "contact": "NbRh3", "contact_structure": "relaxed from COD 1539040", "contact_space_group": "Pm-3m", "spin": "none, so any magnetic order is left out", "terminating_element": null, "segregated_element": null, "method": "Periodic cells of alternating semiconductor and contact, each with two interfaces and its own orientation of the contact, which takes the strain. The learned potential PET-MAD chose each cell's endings and arrangement. Our DFT code then relaxed all but the semiconductor's middle in r²SCAN (PAW, 480 eV). A barrier joins r²SCAN's Fermi level to the bulk's HSE06 band edges through the electrostatic potential in that middle, with spin–orbit coupling in the valence edge. It and the interface energy are means of the cell's two interfaces. The interface energy is against the bulk semiconductor and the strained contact, whose strain energy is the learned potential's, at the chemical potentials given, which are in the middle of any range that is left free, and against the pure element for any added atoms. That with no reservoir has each cell at the potentials that favour it least, of those that the two crystals allow. A relaxation has settled once its forces are under 0.12 eV/Å and the next step promises under 0.03 eV, or once they are under 0.35 eV/Å and two steps have gained under 0.03 eV.", "check_against_measurements": {"summary": "This method failed its comparison with measurements on such contacts. Against 8 published barriers of cleanly laid or reacted contacts on bare 6H-SiC, it was 0.39 eV off (root mean square), and 0.18 eV too high on average. Seven more, on oxygen-covered 3C-SiC, were 0.71 eV too low. Over all 15, the difference between two contacts was 0.51 eV off, which is worse than the 0.41 eV of predicting none, and had the right sign in only 12 of 23 pairs that differ by 0.2 eV or more. Most compounds, and interface energies, are unchecked. The calculated gaps are 0.11 to 0.14 eV under the measured ones in Hara's thesis (Kyoto University). So these values are this method's, and aren't known to be a real contact's.", "properties": {}}, "notes": ["with one cell, the barrier is that of the arrangement found, and another search could give a different one", "every interface is clean and at 0 K; the search lets the outer 3 to 4 Å of each crystal mix, which for a reactive metal can take up most or all of the contact, as that may be only 11 Å thick", "the search is short and can miss the lowest arrangement, and the barriers have no image lowering or band bending", "the k-mesh is shifted to leave out the zone's centre, so states at a band's very edge aren't sampled; a negative barrier means that the Fermi level lies in the band, and its size is rough", "VASP supplied the band edges' small steps from the k-mesh to the true extrema, and the spin–orbit shift"], "electron_barrier_eV": 0.8, "hole_barrier_eV": 1.42, "hse06_band_gap_eV": 2.22, "interface_energy_J_per_m2": 1.74, "interface_energy_with_no_reservoir_J_per_m2": 2.47, "values_are": "means over the cells", "cells_without_a_result": 0, "barrier_standard_error_eV": 0.27, "barrier_standard_error_is": "from the 0.27 eV by which such a contact's cells usually scatter", "chemical_potentials_against_the_elements_eV": {"Si": -0.36, "C": -0.36, "Nb": -1.15, "Rh": -0.38}, "cells": [{"contact_face": "(110)", "contact_strains_percent": [-2.5, -2.5], "area_angstrom2": 40.2, "formula": "C35Nb8Rh28Si41", "electron_barrier_eV": 0.8, "hole_barrier_eV": 1.42, "interface_energy_J_per_m2": 1.74, "k_mesh": [6, 4, 1], "largest_force_eV_per_angstrom": 0.06, "relaxation_settled": true, "thickest_mixed_layer_angstrom": 0.2, "contact_atoms": 36, "contact_atoms_over_3.6_angstrom_from_the_semiconductors": 21, "structure_from_the_learned_potential": {"lattice_angstrom": [[3.079, 4.354, 0.0], [-6.157, 4.354, 0.0], [0.803, 2.446, 33.163]], "species": ["Rh", "Rh", "Rh", "Rh", "Nb", "Rh", "Nb", "Rh", "Rh", "Rh", "Rh", "Rh", "Si", "Si", "Si", "C", "Si", "C", "Si", "Si", "Si", "C", "C", "Si", "C", "C", "Si", "C", "Si", "Si", "C", "Si", "C", "Si", "C", "Si", "C", "Si", "C", "Si", "C", "Si", "C", "Si", "C", "Si", "C", "Si", "C", "Si", "C", "Si", "C", "Si", "C", "Si", "C", "Si", "C", "Si", "C", "Si", "C", "Si", "C", "Si", "C", "Si", "C", "Si", "C", "Si", "C", "Si", "C", "Si", "C", "C", "Si", "C", "Si", "Si", "C", "Si", "C", "Si", "Si", "Rh", "Si", "Rh", "Rh", "Rh", "Rh", "Rh", "Nb", "Nb", "Rh", "Rh", "Rh", "Rh", "Nb", "Nb", "Rh", "Rh", "Rh", "Rh", "Rh", "Rh", "Nb", "Nb", "Rh", "Rh"], "cartesian_positions_angstrom": [[-1.124, 5.797, -14.521], [-2.648, 3.596, -14.511], [2.064, 3.539, -14.502], [0.509, 1.381, -14.45], [-0.285, 3.648, -13.307], [-1.87, 1.39, -13.254], [-3.349, 5.728, -13.014], [-4.894, 3.537, -12.929], [-2.332, 3.455, -11.761], [1.881, 3.722, -11.728], [0.372, 1.539, -11.671], [-1.325, 5.935, -10.82], [-1.916, 1.391, -10.626], [-0.184, 3.688, -10.395], [-2.61, 8.116, -10.161], [-4.689, 5.325, -9.932], [-3.046, 4.503, -9.906], [-0.02, 3.226, -8.531], [-1.481, 6.556, -8.485], [1.506, 2.124, -8.481], [-1.577, 2.189, -8.433], [-3.095, 7.542, -8.432], [-3.05, 3.353, -8.381], [-0.004, 4.338, -6.985], [-1.511, 5.45, -6.942], [1.532, 5.419, -6.936], [-0.001, -0.019, -6.948], [-4.636, 5.439, -6.904], [-3.075, 4.396, -6.875], [-1.529, 6.539, -5.389], [-3.071, 3.271, -5.371], [-4.626, 6.533, -5.385], [-3.08, 7.615, -5.39], [-1.54, 2.172, -5.392], [-0.006, 3.267, -5.412], [-3.079, 4.354, -3.848], [-1.539, 5.442, -3.848], [-6.157, 4.354, -3.848], [-4.618, 5.442, -3.848], [0.0, 4.354, -3.848], [-1.539, 1.088, -3.848], [-1.539, 6.531, -2.309], [-3.079, 3.265, -2.309], [-4.618, 6.531, -2.309], [-3.079, 7.619, -2.309], [-1.539, 2.177, -2.309], [0.0, 3.265, -2.309], [-3.079, 4.354, -0.77], [-1.539, 5.442, -0.77], [-6.157, 4.354, -0.77], [-4.618, 5.442, -0.77], [0.0, 4.354, -0.77], [-1.539, 1.088, -0.77], [-1.539, 6.531, 0.77], [-3.079, 3.265, 0.77], [-4.618, 6.531, 0.77], [-3.079, 7.619, 0.77], [-1.539, 2.177, 0.77], [0.0, 3.265, 0.77], [-3.079, 4.354, 2.309], [-1.539, 5.442, 2.309], [-6.157, 4.354, 2.309], [-4.618, 5.442, 2.309], [0.0, 4.354, 2.309], [-1.539, 1.088, 2.309], [-1.539, 6.531, 3.848], [-3.079, 3.265, 3.848], [-4.618, 6.531, 3.848], [-3.079, 7.619, 3.848], [-1.539, 2.177, 3.848], [0.0, 3.265, 3.848], [-3.078, 4.367, 5.353], [-1.536, 5.435, 5.345], [-6.161, 4.339, 5.453], [-4.627, 5.431, 5.406], [0.002, 4.36, 5.369], [-1.535, 1.088, 5.433], [-3.091, 3.26, 6.851], [-1.519, 6.515, 6.87], [0.014, 3.274, 6.882], [1.52, 2.144, 6.984], [-1.548, 2.212, 6.98], [-3.077, 7.556, 6.984], [-3.035, 4.404, 8.302], [-1.48, 5.394, 8.315], [-0.034, 4.295, 8.436], [-2.966, 7.954, 8.874], [-4.871, 5.59, 9.218], [-1.172, 1.649, 9.452], [-2.022, 6.097, 10.209], [1.225, 3.792, 10.241], [-3.362, 3.696, 10.406], [0.519, 5.954, 11.611], [-2.609, 8.263, 11.654], [-1.085, 3.789, 11.666], [-4.123, 5.959, 11.781], [-1.822, 6.0, 13.004], [1.26, 3.817, 13.053], [-0.304, 1.665, 13.111], [-3.35, 3.802, 13.154], [-2.595, 8.188, 14.444], [0.497, 5.999, 14.435], [-4.117, 6.008, 14.486], [-1.047, 3.854, 14.446], [-3.353, 3.839, 15.891], [-0.275, 1.664, 15.85], [-1.81, 6.021, 15.86], [1.264, 3.836, 15.868], [-4.121, 6.034, 17.279], [-1.034, 3.834, 17.262], [-2.596, 8.197, 17.276], [0.506, 6.01, 17.255]]}, "structure_relaxed_in_r2scan": {"lattice_angstrom": [[3.079, 4.354, 0.0], [-6.157, 4.354, 0.0], [0.827, 2.474, 33.132]], "species": ["Rh", "Rh", "Rh", "Rh", "Nb", "Rh", "Nb", "Rh", "Rh", "Rh", "Rh", "Rh", "Si", "Si", "Si", "C", "Si", "C", "Si", "Si", "Si", "C", "C", "Si", "C", "C", "Si", "C", "Si", "Si", "C", "Si", "C", "Si", "C", "Si", "C", "Si", "C", "Si", "C", "Si", "C", "Si", "C", "Si", "C", "Si", "C", "Si", "C", "Si", "C", "Si", "C", "Si", "C", "Si", "C", "Si", "C", "Si", "C", "Si", "C", "Si", "C", "Si", "C", "Si", "C", "Si", "C", "Si", "C", "Si", "C", "C", "Si", "C", "Si", "Si", "C", "Si", "C", "Si", "Si", "Rh", "Si", "Rh", "Rh", "Rh", "Rh", "Rh", "Nb", "Nb", "Rh", "Rh", "Rh", "Rh", "Nb", "Nb", "Rh", "Rh", "Rh", "Rh", "Rh", "Rh", "Nb", "Nb", "Rh", "Rh"], "cartesian_positions_angstrom": [[-1.148, 5.768, -14.486], [-2.67, 3.571, -14.49], [2.025, 3.532, -14.488], [0.469, 1.372, -14.437], [-0.298, 3.625, -13.296], [-1.906, 1.375, -13.215], [-3.415, 5.724, -13.052], [-4.919, 3.531, -12.922], [-2.344, 3.451, -11.754], [1.856, 3.703, -11.714], [0.386, 1.499, -11.663], [-1.328, 5.921, -10.856], [-1.916, 1.395, -10.613], [-0.192, 3.698, -10.387], [-2.588, 8.135, -10.172], [-4.66, 5.332, -9.918], [-3.041, 4.471, -9.894], [-0.015, 3.228, -8.53], [-1.484, 6.551, -8.499], [1.512, 2.137, -8.479], [-1.568, 2.177, -8.414], [-3.09, 7.56, -8.443], [-3.042, 3.335, -8.375], [-0.001, 4.34, -6.979], [-1.512, 5.45, -6.95], [1.536, 5.415, -6.919], [0.004, -0.012, -6.942], [-4.627, 5.443, -6.907], [-3.071, 4.39, -6.875], [-1.528, 6.54, -5.394], [-3.069, 3.271, -5.369], [-4.624, 6.534, -5.386], [-3.078, 7.614, -5.391], [-1.538, 2.172, -5.387], [-0.005, 3.266, -5.409], [-3.079, 4.354, -3.848], [-1.539, 5.442, -3.848], [-6.157, 4.354, -3.848], [-4.618, 5.442, -3.848], [0.0, 4.354, -3.848], [-1.539, 1.088, -3.848], [-1.539, 6.531, -2.309], [-3.079, 3.265, -2.309], [-4.618, 6.531, -2.309], [-3.079, 7.619, -2.309], [-1.539, 2.177, -2.309], [0.0, 3.265, -2.309], [-3.079, 4.354, -0.77], [-1.539, 5.442, -0.77], [-6.157, 4.354, -0.77], [-4.618, 5.442, -0.77], [0.0, 4.354, -0.77], [-1.539, 1.088, -0.77], [-1.539, 6.531, 0.77], [-3.079, 3.265, 0.77], [-4.618, 6.531, 0.77], [-3.079, 7.619, 0.77], [-1.539, 2.177, 0.77], [0.0, 3.265, 0.77], [-3.079, 4.354, 2.309], [-1.539, 5.442, 2.309], [-6.157, 4.354, 2.309], [-4.618, 5.442, 2.309], [0.0, 4.354, 2.309], [-1.539, 1.088, 2.309], [-1.539, 6.531, 3.848], [-3.079, 3.265, 3.848], [-4.618, 6.531, 3.848], [-3.079, 7.619, 3.848], [-1.539, 2.177, 3.848], [0.0, 3.265, 3.848], [-3.08, 4.368, 5.35], [-1.535, 5.436, 5.348], [-6.157, 4.339, 5.444], [-4.625, 5.433, 5.402], [0.004, 4.36, 5.368], [-1.533, 1.084, 5.425], [-3.089, 3.269, 6.854], [-1.52, 6.526, 6.866], [0.016, 3.272, 6.883], [1.528, 2.133, 6.989], [-1.547, 2.211, 6.972], [-3.076, 7.56, 6.979], [-3.033, 4.416, 8.295], [-1.473, 5.398, 8.313], [-0.036, 4.295, 8.436], [-2.99, 7.953, 8.865], [-4.869, 5.579, 9.242], [-1.178, 1.644, 9.458], [-2.003, 6.088, 10.214], [1.217, 3.828, 10.253], [-3.359, 3.686, 10.395], [0.496, 5.968, 11.648], [-2.6, 8.293, 11.624], [-1.09, 3.803, 11.648], [-4.13, 5.987, 11.78], [-1.848, 6.006, 13.004], [1.251, 3.823, 13.037], [-0.308, 1.666, 13.105], [-3.372, 3.814, 13.129], [-2.598, 8.202, 14.424], [0.484, 6.009, 14.422], [-4.13, 6.018, 14.489], [-1.052, 3.855, 14.437], [-3.351, 3.85, 15.873], [-0.28, 1.669, 15.848], [-1.817, 6.034, 15.839], [1.257, 3.845, 15.863], [-4.133, 6.028, 17.262], [-1.053, 3.848, 17.248], [-2.602, 8.197, 17.26], [0.496, 6.023, 17.232]]}}], "notes_on_the_results": {"notes": ["the search could add or remove atoms at the chemical potentials given, as if from a reservoir, and the interface energy includes what that gained; had the two crystals been their only source, with pure elements left over, the same cells would give 2.47 J/m², or less if those elements reacted in turn"]}, "run_times": ["structure search with the learned potential PET-MAD (112 atoms): 656 s on 16 vCPUs (Intel Xeon).", "r²SCAN relaxation in our DFT code (112 atoms): 109 s on 16 vCPUs (AMD EPYC).", "r²SCAN single point in our DFT code (112 atoms): 232 s on 16 vCPUs (AMD EPYC)."]}